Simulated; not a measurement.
{"material": "amorphous B₆₀Si₄₀ oxide", "nominal_atomic_percent": {"B": 22.22, "O": 62.96, "Si": 14.81}, "how_its_cells_were_made": "The learned potential PET-MAD-S 1.6 cooled 6 melts of about 99 atoms (starting temperature 4100 to 4500 K) at 110 to 120 K/ps, with its pressure corrected to DFT's, to 45% of their starting temperature, and then to 300 K in a few ps. VASP, in r²SCAN+rVV10 without spin, then relaxed each glass's atoms and volume at 0 K. Springs kept the hot anions from pairing. So fast a quench leaves more disorder than a real glass has, and the composition may really crystallise or unmix.", "caution": "Some of these results are doubtful; see the notes after them.", "cell": "Number 5 of 6. One cell's values scatter about the glass's.", "atoms_in_the_cell": {"B": 22, "O": 63, "Si": 15}, "structure": {"method": "A learned potential's quench, last relaxed in r²SCAN+rVV10 by our DFT code.", "cubic_cell_side_angstrom": 10.949, "positions_angstrom": {"B": [[10.48, 6.04, 0.03], [1.25, 5.33, 9.37], [4.33, 8.74, 2.41], [8.16, 7.09, 10.67], [2.24, 5.23, 3.54], [0.92, 4.57, 1.68], [10.57, 2.09, 9.53], [6.16, 10.82, 6.17], [4.59, 6.34, 6.4], [4.82, 2.91, 4.96], [5.17, 3.94, 2.58], [7.68, 7.7, 8.24], [3.01, 6.49, 10.75], [2.75, 2.17, 6.08], [0.13, 8.66, 8.03], [4.66, 8.96, 9.19], [5.54, 2.07, 1.15], [10.47, 2.8, 0.89], [8.57, 7.64, 3.5], [2.5, 10.8, 5.46], [7.54, 10.16, 7.99], [8.97, 1.56, 4.85]], "O": [[10.52, 2.49, 8.24], [0.55, 8.75, 1.31], [2.97, 8.5, 2.32], [10.8, 9.28, 9.21], [4.92, 9.77, 1.75], [1.57, 2.54, 6.63], [1.31, 4.53, 8.28], [7.47, 4.51, 4.96], [1.41, 8.28, 7.73], [6.82, 0.16, 7.28], [4.65, 1.2, 0.58], [9.35, 9.9, 0.39], [5.84, 2.61, 5.8], [9.13, 8.45, 2.55], [5.31, 6.41, 5.24], [8.75, 7.89, 4.85], [8.4, 10.57, 8.94], [2.39, 7.7, 10.81], [3.55, 3.07, 5.45], [4.28, 6.33, 0.31], [3.5, 7.12, 6.66], [2.15, 4.88, 2.23], [6.8, 1.65, 1.51], [0.01, 9.26, 4.83], [0.08, 6.71, 5.42], [8.36, 1.63, 3.63], [10.78, 3.02, 10.52], [9.34, 2.14, 1.21], [2.7, 10.27, 0.42], [1.38, 4.69, 4.45], [10.53, 4.25, 6.31], [5.33, 5.28, 2.78], [5.03, 3.08, 3.64], [3.83, 9.27, 8.16], [5.17, 3.38, 1.34], [9.81, 4.93, 3.88], [10.09, 0.8, 5.05], [7.38, 6.54, 7.61], [10.05, 8.44, 7.14], [2.42, 5.47, 10.07], [5.61, 10.55, 5.11], [3.16, 6.13, 3.95], [7.24, 3.93, 7.53], [5.21, 7.71, 9.3], [8.46, 2.22, 5.92], [7.88, 6.51, 3.15], [0.25, 5.58, 1.09], [5.09, 7.88, 3.12], [10.49, 0.79, 9.89], [2.68, 9.5, 5.79], [0.05, 5.95, 9.71], [6.93, 7.03, 0.33], [9.25, 6.55, 0.32], [10.55, 10.71, 2.68], [7.87, 3.94, 2.42], [1.65, 0.23, 4.42], [5.0, 5.42, 7.33], [7.3, 8.87, 7.63], [8.3, 7.72, 9.46], [4.99, 9.95, 10.08], [3.12, 0.85, 6.15], [0.38, 3.32, 1.82], [6.17, 5.27, 9.6]], "Si": [[2.12, 8.85, 0.98], [4.73, 6.44, 3.74], [0.51, 3.47, 7.37], [8.21, 4.99, 3.6], [6.45, 5.26, 8.01], [4.32, 10.58, 0.47], [10.18, 8.08, 5.56], [5.63, 6.57, 10.42], [7.28, 3.31, 6.04], [10.91, 5.16, 5.03], [9.73, 10.33, 9.83], [10.11, 9.45, 1.75], [8.08, 2.34, 2.21], [2.87, 8.54, 7.07], [0.1, 10.75, 4.22]]}}, "density": {"method": "The volume that VASP's r²SCAN+rVV10 gave after the learned potential's quench.", "known_error": "It was 4% from the measured density (root mean square) in 45 oxide glasses and dense films.", "g_per_cm3": 2.11}, "thermal_conductivity": {"method": "Calculated by the harmonic theory of Allen and Feldman, in r²SCAN+rVV10 without spin, by our plane-wave PAW DFT code. That relaxed the cell's atoms again at its volume, to 0.003 eV/Å, and found its force constants by perturbation theory, at 500 eV and Γ. They were interpolated to 4×4×4 wavevectors, with the long-ranged forces of the Born charges. A mode's diffusivity sums its couplings to the others by the heat flux, and we gave that sum's delta function a Gaussian's standard deviation of 1.8 meV, which is four spacings of the lower half of the modes. The modes have Bose–Einstein statistics, and the structure is frozen at every temperature. Anharmonicity, the long free paths of sound waves, any electrons' heat and a film's interfaces are left out.", "known_error": "It usually reads low, and it failed its check on films. For about 55 bulk oxide glasses at room temperature, it gave a median 0.8 of the measured value, and 0.65 to 1.1 for eight in ten. About a quarter of those were measured as diffusivities, which we multiplied by our own heat capacities. For 19 oxide and nitride films the median was 0.8 too, but that range was 0.5 to 1.6, and it predicted the changes between one laboratory's films no better than assuming none. In–Zn and In–Ga–Zn oxides read 0.45 to 0.75, and no oxide of Hf or Zr could be checked. Other temperatures are nearly unchecked, and the cold values can be much lower still, as Si₃N₄'s was at 100 K.", "at_300_k_w_per_m_k": 0.665, "along_x_y_and_z_at_300_k_w_per_m_k": [0.682, 0.695, 0.619], "by_temperature_w_per_m_k": {"100 K": 0.334, "150 K": 0.449, "200 K": 0.538, "250 K": 0.609, "300 K": 0.665, "400 K": 0.751, "500 K": 0.812, "600 K": 0.855}}, "dielectric_response": {"method": "Perturbation theory in r²SCAN+rVV10 by our DFT code, on a shifted 2×2×2 mesh, with the ions' part from the harmonic modes at Γ. One soft mode can dominate that part in a cell.", "known_error": "These weren't themselves checked against measurements. In 356 oxide cells both constants were a median 2% above those of a method in VASP, whose static constant erred by about 25% against measured oxides. That one was 1.6 to 1.8 times too high for five of nine films with much La or Zr, and only 0.4 to 0.6 of the four highest measured constants, those of Nb₂O₅, SrTa₂O₆, LaLuO₃ and a bismuth borate.", "electronic_dielectric_constant": 2.2, "static_dielectric_constant": 3.7, "mean_born_charges_e": {"B": 2.23, "O": -1.56, "Si": 3.27}}, "notes_on_the_results": {"caution": ["In this cell, as last relaxed in r²SCAN+rVV10 by our DFT code, boron has only two neighbours within 2 Å at 1 of 22 sites. The learned potential's fast quench often leaves such atoms, which a real glass needn't have. In r²SCAN+rVV10, cells with them typically have a harmonic mode at 1,800 to 2,100 cm⁻¹, which cells without them lack."]}, "run_times": ["r²SCAN+rVV10 relaxation, perturbation theory with a field and Allen–Feldman sums in our DFT code (100 atoms): 450 s on 16 vCPUs (AMD EPYC)."]}